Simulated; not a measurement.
{"formula": "Gd3Ga5O12", "space_group": "Ia-3d", "property": "refractive index and optical absorption", "method": {"name": "r²SCAN by independent particles, moved to HSE06's gap, without excitons, local fields, phonons or spin–orbit coupling", "program": "dft", "known_error": "We have no test on magnets, and in our tests on 54 other crystals with direct gaps over 1.2 eV, it missed the refractive index measured below the gap by 3% on average."}, "notes": ["In a magnet one shift for all transitions is crude, and those within an ion's own shell, which colour many such crystals, are missing. r²SCAN misplaces the f levels of Gd, so the transitions from or to them are unreliable.", "The remaining notes are on the crystal's structure and ground state.", "The gap in r²SCAN is typically 20 to 30% too narrow, by our tests.", "r²SCAN can choose the wrong magnetic order, or give one to a crystal that really has none."], "caution": "The crystal's structure or ground state is in some doubt; see the notes after the results.", "values": {"refractive_index_at_long_wavelengths": 1.93, "electronic_permittivity": 3.71, "refractive_index_at_589_nm": 1.96, "abbe_number": 46, "onset_of_direct_absorption_at_1_per_μm_eV": 5.2, "onset_above_band_gap_eV": 0.03, "onset_of_direct_absorption_at_10_per_μm_eV": 6.14, "direct_absorption_at_589_nm_per_μm": 0, "efficiency_of_an_ideal_solar_cell_0.5_μm_thick_by_direct_absorption_percent": 0.0}, "measured": ["Measured: refractive index 1.97 (garnet, single crystal, at 589 nm).", "Measured: refractive index 1.943 (garnet, single crystal, laser crystal)."], "structure": {"cell": {"a": 12.376}, "sites": [["Gd", "24c", 0.125, 0, 0.25], ["Ga", "16a", 0, 0, 0], ["Ga", "24d", 0.375, 0, 0.25], ["O", "96h", 0.0286, 0.0539, 0.6493]], "relaxed_in": "r²SCAN", "starting_structure": "a measured one from the Crystallography Open Database"}, "ground_state": {"method": "r²SCAN", "program": "dft", "energy_above_hull_meV_per_atom": 0, "magnetic_order": "antiferromagnetic", "kind_of_order_is_decided_in_this_method": false}, "notes_on_the_results": {"notes": ["Every transition is moved up by 1.12 eV, which makes the least direct gap 5.17 eV, as in HSE06. That is also its band gap.", "The transition across r²SCAN's least direct gap, at Γ, is allowed: its Kane energy 2|p|²/m is 4.50 eV, as a mean over polarisations. That is summed over the 3 transitions within about 0.03 eV of the lowest. Another strong transition lies only 0.06 eV higher, and isn't counted.", "Up to 12 eV, the mean ε₂, smoothed, has peaks of 4.6 at 8.8 eV and 4.8 at 10.7 eV.", "The onsets share the error of HSE06's gap. In our tests on crystals other than halides to which it gave 4 to 6 eV, HSE06 missed 14 measured band gaps by 0.4 eV on average, nearly always too narrow, and 28 edges of absorption by as much, either way.", "The remaining notes are on the crystal's structure and ground state.", "The magnetic order is undecided, since the lowest states are too close to rank with confidence.", "The gap depends on the order: in r²SCAN and on the same k-points, another state, with a net moment of 7.0 μB per formula unit, has a gap that is 0.07 eV narrower."]}, "run_times": {"this_property": ["HSE06 single point with band energies (80 atoms, 2×2×2 k-mesh, bands at 1 k-point, spin-polarised): 2.9 min on 32 vCPUs (AMD EPYC).", "r²SCAN single point with independent-particle optics (80 atoms, 4×4×4 k-mesh, 358 empty bands, spin-polarised): 1.7 h on 32 vCPUs (AMD EPYC).", "r²SCAN single point with independent-particle optics (80 atoms, 4×4×4 k-mesh, 1 k-point for the optics, 272 empty bands, spin-polarised): 13 min on 16 vCPUs (AMD EPYC).", "Together these used 59 vCPU-hours."]}}